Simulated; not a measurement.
{"formula": "Sc2RhSi3", "space_group": "Cm", "property": "relaxed structure and formation energy", "method": {"name": "r²SCAN", "program": "dft", "known_error": "On alloys and other crystals with few anions or none in our tests, it missed measured formation enthalpies by 0.05 eV per atom and volumes by 1.5% on average. Its competing phases and elements may have used any of our builds. Put on one zero, their energies agreed within 0.13 meV per atom in nine of ten, but about one magnetic run in fifty ended in another state."}, "notes": ["A learned potential took the relaxation's first steps, and DFT finished it. No distortion of lower symmetry was looked for, except any that an order of spins or orbitals brings, so the crystal may be unstable against one.", "The hull is built from a list of measured and predicted phases of these elements, in the same method. Most of those were relaxed by a learned potential and then loosely by DFT, which in a few left the potential's cell as it was.", "In our tests the cohesive energies of 22 transition metals missed by 0.4 eV per atom on average, and a compound carries its elements' errors in proportion.", "The states at the Fermi level are averaged over about 0.1 eV.", "A label such as Sc1 counts that element's sites, in the structure's order.", "The formation energy is relative to hcp Sc (ferromagnetic in r²SCAN, unlike the real metal; the moments lower that metal by about 40 meV per Sc atom), fcc Rh and diamond Si."], "values": {"formation_energy_eV_per_atom": -0.829, "energy_above_hull_meV_per_atom": 95, "cohesive_energy_eV_per_atom": 5.41, "band_gap_eV": 0.0, "states_at_fermi_level_per_eV_per_atom": 0.57, "unenhanced_sommerfeld_coefficient_mJ_per_K2_per_mol_of_atoms": 1.34, "density_g_per_cm3": 4.77, "volume_Å3_per_atom": 16.07, "magnetic_order": "none", "dimensions_of_bonding": 3, "is_polar": true, "nearest_neighbours_Å": {"Rh–Si": 2.35, "Sc–Si": 2.81}, "neighbours": {"Sc1": "9 Si at 2.82 to 3.04 Å, 3 Rh (1 at 3.03 and 2 at 3.05 Å) and 4 Sc (1 at 3.32, 1 at 3.33 and 2 at 3.52 Å)", "Sc2": "9 Si at 2.81 to 3.36 Å, 3 Rh (1 at 2.82 and 2 at 2.87 Å) and 4 Sc (1 at 3.32, 1 at 3.33 and 2 at 3.52 Å)", "Rh": "4 Si (1 at 2.35, 2 at 2.37 and 1 at 2.45 Å) and 6 Sc at 2.82 to 3.05 Å", "Si1": "1 Rh at 2.45 Å, 3 Si (2 at 2.49 and 1 at 2.51 Å) and 6 Sc at 2.88 to 3.04 Å", "Si2": "1 Rh at 2.35 Å, 3 Si (2 at 2.49 and 1 at 2.66 Å) and 5 Sc (2 at 2.81, 1 at 2.82 and 2 at 2.86 Å)", "Si3": "2 Rh at 2.37 Å, 2 Si at 2.51 and 2.66 Å and 6 Sc at 2.86 to 3.05 Å"}, "lowest_mixture_of_other_formulas": [{"formula": "ScRhSi2", "space_group": "Pnma", "share_of_atoms": 0.667, "formation_energy_eV_per_atom": -0.95, "structure_is_from": "the Materials Project"}, {"formula": "ScSi", "space_group": "Cmcm", "share_of_atoms": 0.333, "formation_energy_eV_per_atom": -0.87, "structure_is_from": "the Materials Project"}], "energy_above_that_mixture_meV_per_atom": 95}, "structure": {"cell": {"a": 9.611, "b": 4.107, "c": 6.472, "beta": 130.96}, "sites": [["Sc", "2a", 0, 0, 0], ["Sc", "2a", 0.1059, 0, 0.6018], ["Rh", "2a", 0.3812, 0, 0.5634], ["Si", "2a", 0.3849, 0, 0.189], ["Si", "2a", 0.6923, 0, 0.9664], ["Si", "2a", 0.7168, 0, 0.4005]], "relaxed_in": "r²SCAN", "before_relaxation": {"source": "a calculated one from the Alexandria database", "space_group": "Cm", "cell": {"a": 9.641, "b": 4.129, "c": 6.462, "beta": 130.76}, "sites": [["Sc", "2a", 0, 0, 0], ["Sc", "2a", 0.106, 0, 0.6023], ["Rh", "2a", 0.3814, 0, 0.5642], ["Si", "2a", 0.386, 0, 0.1883], ["Si", "2a", 0.6931, 0, 0.9675], ["Si", "2a", 0.7165, 0, 0.4007]]}}, "notes_on_the_results": {"notes": ["Another structure of this formula, one built by analogy in space group P6_3/mmc, lies 52 meV per atom below the crystal. That structure has a formation energy of −0.880 eV per atom and 16.8 Å³ per atom, and is listed with 24 atoms in its primitive cell. On its own mesh of k-points, that structure's gap is zero in r²SCAN.", "No lower state came from starting with parallel or opposed spins."]}, "run_times": {"relaxation_and_ground_state": ["The learned potential PET-MAD, first guess at the structure, which DFT may not use (6 atoms): 15 s on 4 vCPUs (Intel Xeon).", "r²SCAN single point, 7 runs (6 atoms): from 12 s (360 k-points, light settings) to 36 s (1,008 k-points) on 4 vCPUs (Intel Xeon), summing to 3.1 min.", "r²SCAN single point, 4 runs (12 atoms, 180 k-points, spin-polarised, light settings): 6 to 15 s each on 16 vCPUs, summing to 49 s.", "r²SCAN relaxation, 2 runs (6 atoms): 9 s (1,008 k-points, 5 steps) and 29 s (400 k-points, 6 steps) on 16 vCPUs.", "r²SCAN single point with band energies (6 atoms, 480 k-points, bands at 641 k-points): 15 s on 16 vCPUs (Intel Xeon).", "Together these used 41 vCPU-minutes."]}}